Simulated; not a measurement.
{"formula": "SmAu2Al2", "space_group": "P4/nmm", "property": "Mössbauer parameters", "of": {"nucleus": "197Au"}, "method": {"name": "r²SCAN", "program": "our DFT code", "known_error": "Those of linear gold(I) were 11 to 38% too small, and those of square-planar gold(III) up to 1.9 mm/s off, most of all where the measured one is near zero."}, "notes": ["Spin–orbit coupling is left out, which can move the gradients at and beside Au. In our tests it moved some heavy elements' by next to nothing, and Bi's in Bi₂Se₃ by over half.", "The line was fitted to shifts from −1.47 to +2.45 mm/s, so one outside that range may be further off.", "The remaining notes are on the crystal's structure and ground state.", "Sm is calculated as trivalent, with its 4f electrons held in the core, so their moment and levels are left out. Its PAW file is pslibrary's, regenerated with an added f projector that was set by agreement with VASP.", "The ground state's values with spin–orbit coupling are our DFT code's without it, plus the changes that VASP finds in r²SCAN, since our DFT code can't add it with our PAW files that hold 4f electrons in the core."], "structure": {"origin_choice": 2, "cell": {"a": 4.357, "c": 10.449}, "sites": [["Sm", "2c", 0.25, 0.25, 0.2492], ["Au", "2a", 0.75, 0.25, 0], ["Au", "2c", 0.25, 0.25, 0.6316], ["Al", "2b", 0.75, 0.25, 0.5], ["Al", "2c", 0.25, 0.25, 0.8688]], "relaxed_in": "r²SCAN", "starting_structure": "a calculated one from the Materials Project"}, "values": {"sites": {"Au1": {"isomer_shift_mm_per_s": null, "quadrupole_splitting_mm_per_s": -1.28, "Vzz_1e21_V_per_m2": -12.1, "asymmetry": 0, "Vzz_axis": "along c"}, "Au2": {"isomer_shift_mm_per_s": null, "quadrupole_splitting_mm_per_s": 0.8, "Vzz_1e21_V_per_m2": 7.59, "asymmetry": 0, "Vzz_axis": "along c (towards a neighbouring Al)"}}}, "ground_state": {"method": "r²SCAN", "program": "our DFT code", "energy_above_hull_meV_per_atom": 0, "magnetic_order_without_4f_moments": "none"}, "notes_on_the_results": {"notes": ["The parameters are for atoms at rest. Velocities are for the γ ray of 77.3 keV. The splitting has the sign of eQVzz, for the ground level's tabulated quadrupole moment Q of +547 mb (Stone, IAEA, INDC(NDS)-0833, 2021). A site's number counts its element's sites in the structure's order.", "At Au1 the isomer shift comes out as +4.03 mm/s.", "At Au2 the isomer shift comes out as +5.48 mm/s.", "By Löwdin's projections in our DFT code, Au1's d orbitals hold 9.59 electrons, and dxy + dx²−y² − (dxz + dyz)/2 − dz² is +0.02, with z along the axis of Vzz; Au2's d orbitals hold 9.53 electrons, and dxy + dx²−y² − (dxz + dyz)/2 − dz² is 0.00, with z along the axis of Vzz. These counts move charge from anions to cations, so they compare only between sites with like neighbours, and to about 0.03 electron. A positive imbalance makes Vzz more positive, but uneven p orbitals, which aren't counted, often outweigh it.", "The isomer shift is against a source in Pt, from the density at the nucleus by a straight line that is fitted to the measured shifts of 12 sites. It misses those by nearly a fifth of their range, so the shift isn't given as a value. Any hyperfine field from the 4f moments of Sm is left out."]}, "run_times": {"this_property": ["Our DFT code, r²SCAN single point with electric field gradients (10 atoms, 1,960 k-points): 57 s on 4 vCPUs (Intel Xeon).", "Our DFT code, r²SCAN single point with electric field gradients on a coarser k-mesh as a check (10 atoms, 968 k-points): 90 s on 4 vCPUs (Intel Xeon).", "Our DFT code, r²SCAN single point (10 atoms, 432 k-points): 32 s on 4 vCPUs (Intel Xeon).", "Together these used 12 vCPU-minutes."]}}